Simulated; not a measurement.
{"subject": "Segregation of In to the coincidence interface of Ru(0001) with Ti-terminated TiN(111)", "series": ["Guests at the coincidence interface of Ru(0001) with Ti-terminated TiN(111), in which the guest changes", "In at the interfaces of Ru (hcp), in which the other material or the faces that meet changes"], "method": "Plane-wave PAW r²SCAN, at a cutoff of 510 eV, with no spin–orbit coupling, zero-point energy or entropy. The periodic cell has 187 sites and one guest for every 1.01 nm² of the interface, 10.8 Å from its images. Its size is fixed, and its second interface, whose atoms are held, is 12.9 Å away across the Ru. The learned potential PET-MAD proposed forms at the interface from 27 starts. r²SCAN relaxed 7 of those forms, mostly the likeliest to be lowest. The perfect crystal, in a cell of 96 sites, was searched likewise. The starts had the guest both on sites and in holes, and an atom that it replaces goes to the perfect crystal. A guest beside a vacancy wasn't tried, and a large one may lie lower there. Nor was it tried on the sites of the TiN or inside that, where it may lie lower. Relaxations ran to 0.015 eV/Å, looser than the program's default, on 4 k-points with a Gaussian smearing of 0.25 eV. Each energy is a single point on 25 k-points, at a smearing of 0.15 eV, with a search for lower electronic states, extrapolated to no smearing. In those the program solves a few k-points and interpolates to the rest, which isn't its default, and the search's trials take a coarser mesh. The other cells' meshes are about as dense. The other methods are such single points on r²SCAN's lowest structures, scaled to their own volume of Ru: PBEsol (480 eV, lengths × 0.9954) and RPBE (480 eV, lengths × 1.0116). Neighbours are an element's atoms up to 1.25 times as far as its nearest. A segregation energy is a form's energy less that of the guest's lowest form in the perfect crystal, so a negative one means that the interface binds it. Whether the guest would dissolve or precipitate isn't tested.", "known_errors": "In our tests on 6 cases at interfaces, twice the area moved the lowest segregation energy by 0.04 eV on average (8% of the mean size, and at most 0.11 eV), and the change in the work of separation by 0.07 eV on average (8% of the mean size, and at most 0.18 eV). Harder searches on other potentials found a form over 0.05 eV lower, in the bulk or at the interface, in none of 20 random cases, and on the faces in 4 of 20. None of those tests had a compound wire or SiO2. ", "lab_check": "Too few measurements could be compared to pass or fail our segregation energies at interfaces. Against the only one, a loosely measured enthalpy at Al's interface with Al₂O₃, r²SCAN bound the guest too weakly, by 57% of the measured size.", "clean_interface": {"method": "r²SCAN", "surface_cells_of_wire_and_partner": [16, 13], "angle_between_their_shortest_lattice_vectors_deg": 13.9, "wire_strain_percent": 0, "partner_principal_strains_percent": [0.3, 0.3], "wire_thickness_A": 12.9, "partner_thickness_A": 9.5, "wire_atoms_in_a_full_layer": 16, "wire_atoms_added_at_the_interface": 0, "wires_outer_layers": [{"atoms": 16, "spacing_from_the_partners_first_layer_A": 2.24}], "pairs_across_the_interface": {"Ru-N": {"shortest_A": 3.45}, "Ru-Ti": {"shortest_A": 2.41, "within_3.67_A": {"pairs_per_nm2": 53.3, "mean_A": 2.99}}}, "work_of_separation_J_m2": 5.19, "work_of_parting_one_layer_within_the_wire_J_m2": 4.95, "found_by": "learned potentials' searches over translations and the number of the wire's atoms, with the lowest forms relaxed in r²SCAN. The orientation and termination were chosen, and the interface was kept sharp."}, "in_the_perfect_crystal": [{"form": "in place of Ru", "r²SCAN": {"site_without_the_guest": {"neighbours": "12 Ru at a mean 2.67 Å", "Voronoi_volume_A3": 13.5}, "guest_to_neighbours_A": {"Ru": [2.72, 2.72, 2.72, 2.72, 2.72, 2.72, 2.76, 2.76, 2.76, 2.76, 2.76, 2.77]}, "guest_Voronoi_volume_A3": 14.6, "largest_move_of_the_host_A": 0.08, "guest_Bader_charge_e": 0.59, "guest_Hirshfeld_moment_muB": 0.0}, "PBEsol": {"guest_Hirshfeld_moment_muB": 0.0}, "RPBE": {"guest_Hirshfeld_moment_muB": 0.0}}], "at_the_interface": [{"form": "in place of Ru, 1.1 Å from the plane", "such_places_per_nm2": 2.96, "r²SCAN": {"site_without_the_guest": {"neighbours": "9 Ru at a mean 2.70 Å, 3 Ti at a mean 2.80 Å and 3 N at a mean 3.81 Å", "Voronoi_volume_A3": 14.2}, "guest_to_neighbours_A": {"Ru": [2.72, 2.73, 2.74, 2.77, 2.77, 2.79, 2.8, 2.82, 2.86], "Ti": [2.78, 2.79, 3.03], "N": [3.65, 3.88, 3.92]}, "guest_Voronoi_volume_A3": 15.5, "guest_Bader_charge_e": 0.09, "guest_Hirshfeld_moment_muB": 0.0}, "PBEsol": {"guest_Hirshfeld_moment_muB": 0.0}, "RPBE": {"guest_Hirshfeld_moment_muB": 0.0}}, {"form": "in place of Ru, 1.1 Å from the plane", "such_places_per_nm2": 2.96, "r²SCAN": {"site_without_the_guest": {"neighbours": "1 Ti at a mean 2.45 Å and 9 Ru at a mean 2.70 Å", "Voronoi_volume_A3": 14.2}, "guest_to_neighbours_A": {"Ti": [2.64, 3.07, 3.09], "Ru": [2.67, 2.72, 2.74, 2.76, 2.77, 2.8, 2.8, 2.82, 2.88]}, "guest_Voronoi_volume_A3": 15.6, "largest_move_of_the_host_A": 0.17, "guest_Bader_charge_e": 0.13, "guest_Hirshfeld_moment_muB": 0.0}}, {"form": "in place of Ru, 1.1 Å from the plane (the roomiest site)", "such_places_per_nm2": 2.96, "r²SCAN": {"site_without_the_guest": {"neighbours": "2 Ti at a mean 2.71 Å, 9 Ru at a mean 2.69 Å and 3 N at a mean 3.95 Å", "Voronoi_volume_A3": 14.3}, "guest_to_neighbours_A": {"Ti": [2.69, 2.89, 3.27], "Ru": [2.69, 2.7, 2.75, 2.75, 2.76, 2.77, 2.8, 2.83, 2.85], "N": [3.47, 4.14, 4.27]}, "guest_Voronoi_volume_A3": 15.5, "guest_Bader_charge_e": 0.15, "guest_Hirshfeld_moment_muB": 0.0}}, {"form": "in place of Ru, 1.1 Å from the plane", "such_places_per_nm2": 2.96, "r²SCAN": {"site_without_the_guest": {"neighbours": "2 Ti at a mean 2.71 Å, 9 Ru at a mean 2.69 Å and 3 N at a mean 3.97 Å", "Voronoi_volume_A3": 14.2}, "guest_to_neighbours_A": {"Ti": [2.68, 2.91, 3.3], "Ru": [2.71, 2.72, 2.73, 2.73, 2.75, 2.77, 2.83, 2.83, 2.84], "N": [3.47, 4.1, 4.32]}, "guest_Voronoi_volume_A3": 15.5, "largest_move_of_the_host_A": 0.13, "guest_Bader_charge_e": 0.17, "guest_Hirshfeld_moment_muB": 0.0}}, {"form": "in place of Ru, 1.1 Å from the plane", "such_places_per_nm2": 0.99, "r²SCAN": {"site_without_the_guest": {"neighbours": "9 Ru at a mean 2.67 Å, 3 Ti at a mean 2.83 Å and 1 N at a mean 3.45 Å", "Voronoi_volume_A3": 14.0}, "guest_to_neighbours_A": {"Ru": [2.73, 2.73, 2.73, 2.74, 2.74, 2.74, 2.82, 2.82, 2.82], "Ti": [2.85, 2.86, 2.86], "N": [3.4]}, "guest_Voronoi_volume_A3": 15.2, "guest_Bader_charge_e": 0.14, "guest_Hirshfeld_moment_muB": 0.0}}, {"form": "in place of Ru, 1.2 Å from the plane", "such_places_per_nm2": 2.96, "r²SCAN": {"site_without_the_guest": {"neighbours": "1 Ti at a mean 2.41 Å and 9 Ru at a mean 2.66 Å", "Voronoi_volume_A3": 14.1}, "guest_to_neighbours_A": {"Ti": [2.58], "Ru": [2.64, 2.69, 2.71, 2.74, 2.74, 2.76, 2.77, 2.8, 2.84]}, "guest_Voronoi_volume_A3": 15.5, "largest_move_of_the_host_A": 0.16, "guest_Bader_charge_e": 0.21, "guest_Hirshfeld_moment_muB": 0.0}}, {"form": "in place of Ru, 3.3 Å from the plane (the tightest site)", "such_places_per_nm2": 2.96, "r²SCAN": {"site_without_the_guest": {"neighbours": "12 Ru at a mean 2.66 Å", "Voronoi_volume_A3": 13.3}, "guest_to_neighbours_A": {"Ru": [2.65, 2.7, 2.71, 2.71, 2.75, 2.75, 2.75, 2.75, 2.76, 2.78, 2.78, 2.8]}, "guest_Voronoi_volume_A3": 14.5, "largest_move_of_the_host_A": 0.27, "guest_Hirshfeld_moment_muB": 0.0}}], "cohesion": {"method": "The cell is parted between its two materials by 13 Å of vacuum, with a dipole correction, and relaxed. The change in the work of separation is the guest's energy on the faces less that in its lowest form at the interface (Rice and Wang's measure), so a positive one strengthens it and a negative one embrittles it. This is ideal brittle parting, with no plasticity, and it matters only as far as the guest gathers there. r²SCAN relaxed 4 of the potential's forms on the faces. The two materials stay joined at the cell's second interface.", "lab_check": "This sort missed its lab check, of the sign of a guest's effect on adhesion. With the guest in the lowest form that counted on either face, r²SCAN (in some cases r²SCAN+rVV10) had the right sign in 12 of 13 cases where it lowers a measured adhesion, and in 6 of 11 where it raises one (3 of 11 before we found values on oxides' faces unsound, and stopped counting them). With the guest kept on the wire's face those were 9 of 13 and 9 of 11. Most of the measurements are loose, and a bare face can be far more reactive than a real one.", "doubts": ["Some of these results are doubtful; see the notes after them."], "with_the_guest_on_the_face_of_the_wire": {"form": "in place of Ru, 0.5 Å beyond the outermost plane of the face of Ru", "r²SCAN": {"site_without_the_guest": {"neighbours": "9 Ru at a mean 2.66 Å"}, "guest_off_that_site_A": 0.54, "guest_to_neighbours_A": {"Ru": [2.83, 2.83, 2.83, 2.83, 2.84, 2.84, 3.03, 3.03, 3.04]}, "largest_move_of_the_host_A": 0.08, "guest_Bader_charge_e": 0.41, "guest_Hirshfeld_moment_muB": 0.0, "change_in_work_function_eV": -0.06, "segregation_energy_eV": -2.46}, "PBEsol": {"guest_Hirshfeld_moment_muB": 0.0}, "RPBE": {"guest_Hirshfeld_moment_muB": 0.0}, "change_in_work_of_separation_eV_per_guest": {"r²SCAN": -1.73, "PBEsol": -1.67, "RPBE": -1.63}, "at_this_coverage": {"r²SCAN": {"J_m2": -0.27, "percent_of_the_clean_work": -5.3}}, "agreement": "The methods agree on the sign. In r²SCAN, PBEsol and RPBE it lowers the work of separation of the interface. They span 0.10 eV, or 6% of the largest."}, "with_the_guest_on_the_face_of_the_other_material": {"form": "added, 2.3 Å beyond the outermost plane of the face of TiN", "r²SCAN": {"guest_to_neighbours_A": {"Ti": [2.87, 2.87, 2.88], "N": [3.82, 3.82, 3.83]}, "largest_move_of_the_host_A": 0.03, "guest_Bader_charge_e": -0.51, "guest_Hirshfeld_moment_muB": 0.18, "change_in_work_function_eV": -0.14, "segregation_energy_eV": -1.62}, "PBEsol": {"guest_Hirshfeld_moment_muB": 0.11}, "RPBE": {"guest_Hirshfeld_moment_muB": 0.09}, "change_in_work_of_separation_eV_per_guest": {"r²SCAN": -0.89, "PBEsol": -0.85, "RPBE": -1.08}, "at_this_coverage": {"r²SCAN": {"J_m2": -0.14, "percent_of_the_clean_work": -2.7}}, "agreement": "The methods agree on the sign. In r²SCAN, PBEsol and RPBE it lowers the work of this parting, which isn't the easiest. They span 0.23 eV, or 21% of the largest."}, "notes_on_the_results": {"doubts": ["In r²SCAN, PBEsol and RPBE, on the faces, the cell without the guest is magnetic, and the guest can change its moments.", "The clean Ru parts more easily within itself, so this isn't where the joint would break, and its own atoms may also gain by staying on the other face."]}}, "structure": {"about": "The lowest form at the interface, relaxed in r²SCAN, in Å, from the guest outwards. The interface is normal to z.", "cell": [[10.817, 0.0, 0.0], [-5.409, 9.368, 0.0], [5.409, -3.123, 22.366]], "atoms": "In 0.00 0.00 0.00; Ru 1.33 -0.76 -2.25; Ru 1.35 -2.37 0.00; Ru -0.06 1.61 -2.22; Ru -1.42 -0.80 -2.24; Ru 1.30 2.45 0.01; Ti -0.92 -1.32 2.26; Ti -0.09 1.64 2.25; Ru -1.46 2.38 0.01; Ru -2.79 -0.09 -0.03; Ru 2.82 0.09 0.00; Ru -1.47 -2.45 0.02; Ti 1.98 -0.61 2.20; N -1.34 0.40 3.37; Ru 2.62 1.59 -2.15; Ru -0.06 -3.09 -2.14; Ti -2.98 0.90 2.20; Ru -2.75 1.55 -2.16; N 1.58 1.08 3.37; N 0.74 -1.81 3.40; Ti 2.79 2.30 2.19; Ru -0.07 0.02 -4.30; Ti 1.16 -3.50 2.23; Ru 3.97 -2.27 -0.16; Ti 0.32 -0.11 4.58; Ru 2.62 -3.10 -2.20; Ru 3.99 -0.74 -2.24; Ru 1.26 3.92 -2.18; Ru -0.06 -4.66 -0.05; Ru -1.44 3.90 -2.19; Ru -4.11 2.31 -0.02; Ru -2.77 -3.12 -2.20; N -0.47 3.28 3.38; N -2.14 -2.51 3.40; Ru -4.10 -0.78 -2.24; Ti -3.75 -1.96 2.21; Ti -2.14 3.71 2.20; Ti -1.71 -4.19 2.24; Ru 1.28 -2.33 -4.31; Ru 2.64 0.04 -4.32; N 3.65 -1.10 3.33; Ru 1.29 2.36 -4.31; Ru -1.42 -2.34 -4.31; Ru -1.43 2.36 -4.31; Ru -2.76 0.02 -4.31; Ti -2.58 -0.81 4.58; Ru 2.59 -4.64 -0.05; Ti 4.83 0.17 2.21; Ti -1.74 2.07 4.58; Ru -5.41 -0.01 -0.15; N -4.26 -0.31 3.34; Ti 4.10 -2.84 2.19; N -3.42 2.57 3.39; Ti 1.20 2.78 4.58; Ti -0.50 -3.00 4.59; Ti 3.25 0.61 4.57; Ti 2.42 -2.27 4.56; N 2.45 3.98 3.39; N -0.07 -4.67 3.42; N 4.49 1.83 3.38; N 2.84 -3.96 3.38; N -0.07 1.58 5.82; N -0.92 -1.30 5.82; Ru -4.12 3.90 -2.16; Ru -5.46 1.57 -2.19; N 2.00 -0.59 5.81; Ru 3.98 -2.32 -4.32; Ti -5.08 3.04 2.23; Ru -0.08 4.68 -4.31; Ru -4.11 2.35 -4.28; Ru -4.12 -2.34 -4.32; Ru 5.32 -3.12 -2.23; N -2.99 0.87 5.81; Ru 1.28 -0.76 -6.47; Ti -4.65 1.34 4.57; Ru -0.07 1.58 -6.47; Ru -1.42 -0.78 -6.47; N 2.84 2.29 5.82; N 1.17 -3.47 5.84; Ru -2.78 4.69 -4.29; Ru -5.47 0.02 -4.32; Ru 5.24 -4.65 -0.05; Ti 1.59 -5.14 4.59; Ti 4.10 3.49 4.59; Ru 6.66 -2.38 -0.15; Ru 2.64 1.59 -6.46; Ti 5.34 -1.55 4.53; Ru -0.08 -3.12 -6.46; Ru -6.77 2.39 -0.04; Ti -1.34 0.39 7.06; Ru -2.77 1.58 -6.46; N -2.14 3.75 5.82; Ti 1.59 1.08 7.06; Ti 0.75 -1.78 7.06; N -1.74 -4.19 5.84; N 5.79 -3.22 3.33; N 4.92 0.14 5.80; N 4.09 -2.74 5.80; Ru 3.99 -0.75 -6.44; Ru 2.61 -3.11 -6.46; Ru 1.28 3.91 -6.47; Ru -4.12 -0.77 -6.44; Ru -2.77 -3.13 -6.46; Ru -1.44 3.92 -6.47; Ti -0.47 3.27 7.06; Ti 4.51 -4.42 4.57; Ti -2.16 -2.51 7.07; Ti 3.67 -1.07 7.05; Ru -6.83 3.92 -2.17; Ti 6.22 -4.91 2.20; Ti -3.40 2.55 7.06; N 0.32 -0.11 8.27; N -5.06 3.02 5.84; Ru -5.48 4.71 -4.28; Ru -6.84 2.36 -4.28; Ti -0.07 -4.67 7.10; Ru -0.08 0.01 -8.57; Ti 2.84 -3.94 7.07; Ti 4.51 1.81 7.07; Ru -5.47 1.59 -6.45; Ru -4.13 3.92 -6.46; N -2.60 -0.82 8.24; N -1.72 2.08 8.27; N 1.19 2.76 8.27; N -0.54 -2.99 8.29; N 3.27 0.59 8.24; N 2.42 -2.24 8.25; Ru 5.33 -3.12 -6.44; Ru 2.64 0.03 -8.56; Ru 1.25 -2.32 -8.58; Ru 1.29 2.35 -8.59; Ru -2.77 0.01 -8.56; Ru -1.44 -2.35 -8.58; Ru -1.42 2.37 -8.59; Ru 8.01 -4.67 -0.04; N 7.00 -2.02 5.80; Ti 7.42 -3.70 4.57; N -4.63 1.33 8.25; Ti -0.07 1.58 9.43; Ti -0.95 -1.29 9.44; Ti 6.57 -0.33 7.05; Ti 5.76 -3.22 7.05; Ti 1.98 -0.55 9.45; Ru 3.96 -2.31 -8.52; Ru -4.13 -2.35 -8.53; Ru -0.08 4.70 -8.56; N 6.18 -4.91 5.81; Ru -4.11 2.38 -8.58; N 1.61 -5.10 8.29; N 4.12 3.46 8.29; N 5.34 -1.54 8.22; Ti -2.94 0.86 9.45; Ti 1.15 -3.36 9.42; Ti 2.85 2.25 9.44; Ru -5.45 0.03 -8.52; Ru -6.82 3.92 -6.46; Ru -2.79 4.73 -8.57; Ru -8.19 4.69 -4.29; N 4.52 -4.40 8.24; Ti 4.10 -2.72 9.40; Ti 4.94 0.11 9.40; Ru 1.29 -0.69 -10.71; Ru -0.07 1.58 -10.70; Ru -1.45 -0.78 -10.72; Ti -4.96 2.99 9.42; Ru 2.66 1.57 -10.72; Ru -2.72 1.54 -10.71; Ru -0.12 -3.11 -10.73; Ru -6.80 2.35 -8.57; Ru -5.48 4.70 -8.60; Ru 4.03 -0.71 -10.61; Ru -4.11 -0.83 -10.61; Ru 2.60 -3.00 -10.71; Ru 1.21 3.89 -10.71; Ti 3.30 -5.60 9.44; Ru -1.43 3.95 -10.72; Ru -2.86 -3.19 -10.71; N 7.40 -3.72 8.25; Ti 7.84 -5.40 7.06; Ti 6.97 -2.03 9.40; Ru -5.37 1.55 -10.71; Ru -4.11 3.96 -10.73; Ru 5.27 -3.09 -10.61; Ti 6.15 -4.95 9.45; Ru -8.18 4.67 -8.58; Ru -6.81 3.88 -10.73; Ti 9.00 -4.26 9.42"}, "run_times": ["relaxations with the learned potential PET-MAD, which propose the guest's sites, 3 runs (96 to 187 atoms): 130 to 291 s each on 16 vCPUs (AMD EPYC).", "r²SCAN relaxation, 5 runs (96 to 187 atoms): 80 to 783 s each on 8 vCPUs (AMD EPYC, AMD EPYC 9755, Intel Xeon).", "r²SCAN single point, with a search for lower electronic states, in the DFT code, 2 runs (96 atoms): 664 to 1,049 s each on 8 vCPUs (AMD EPYC).", "PBEsol stresses of the perfect crystal, for its lattice, in the DFT code (2 atoms): 13 s on 16 vCPUs (AMD EPYC).", "PBEsol single point, with a search for lower electronic states, in the DFT code, 2 runs (96 atoms): 543 to 578 s each on 8 vCPUs (AMD EPYC).", "RPBE stresses of the perfect crystal, for its lattice, in the DFT code (2 atoms): 13 s on 16 vCPUs (AMD EPYC).", "RPBE single point, with a search for lower electronic states, in the DFT code, 2 runs (96 atoms): 551 to 588 s each on 8 vCPUs (AMD EPYC).", "r²SCAN relaxation, 8 runs (187 atoms): 305 to 794 s each on 16 vCPUs (AMD EPYC, AMD EPYC 9755, Intel Xeon).", "r²SCAN single point, with a search for lower electronic states, in the DFT code, 2 runs (187 atoms): 74 to 123 s each on one H200.", "r²SCAN single point, with a search for lower electronic states, in the DFT code, 6 runs (187 atoms): 1,356 to 3,244 s each on 16 vCPUs (AMD EPYC, Intel Xeon).", "r²SCAN single point, with a search for lower electronic states, in the DFT code, in which at least one calculation stopped for want of memory: 100 s on 16 vCPUs (AMD EPYC).", "r²SCAN single point, with a search for lower electronic states, in the DFT code (187 atoms): 1,184 s on 32 vCPUs (AMD EPYC).", "PBEsol single point, with a search for lower electronic states, in the DFT code (187 atoms): 2,006 s on 16 vCPUs (Intel Xeon).", "PBEsol single point, with a search for lower electronic states, in the DFT code (187 atoms): 73 s on one H200.", "RPBE single point, with a search for lower electronic states, in the DFT code (187 atoms): 682 s on 16 vCPUs (AMD EPYC).", "RPBE single point, with a search for lower electronic states, in the DFT code, 4 runs (187 to 188 atoms): 41 to 117 s each on one H100.", "r²SCAN relaxation (187 atoms): 51 s on one H200.", "r²SCAN relaxation, in which at least one calculation stopped for want of memory, 3 runs: 484 to 2,063 s each on 16 vCPUs (AMD EPYC, Intel Xeon).", "r²SCAN relaxation, 3 runs (187 to 188 atoms): 902 to 2,999 s each on 32 vCPUs (Intel Xeon).", "r²SCAN relaxation, 2 runs (187 to 188 atoms): 51 to 59 s each on one H100.", "r²SCAN single point, with a search for lower electronic states, in the DFT code, 2 runs (187 to 188 atoms): 91 to 135 s each on one H100.", "PBEsol single point, with a search for lower electronic states, in the DFT code, 3 runs (187 to 188 atoms): 44 to 99 s each on one H100."]}